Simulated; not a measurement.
{"series": "Quadrupole couplings: perfect cells of amorphous In–Ga–Zn oxide (In:Ga:Zn = 2:1:1)", "what_changes": "the cell, or the atom", "about": "These values are gathered from the members' own records, and the series may have further members that aren't given here. A pair of members is compared in the methods that have both. The methods disagree on it if two put it in opposite orders, each by more than any stated margin, and it's otherwise too close to tell if one is within that margin. Signs are counted likewise. A percentage is null where the mean size is within the margin. Agreement between methods doesn't show that they're right.", "quantities": [{"quantity": "the mean size of ¹¹⁵In's C_Q over a cell's atoms, in MHz", "methods_and_checks": ["Plane-wave PAW DFT in VASP 6.6.1, with the potentials In_d, Ga_d_GW, Zn, O and H, at 450 eV, in a periodic amorphous cell of about 72 metal atoms, made self-consistent at the one k-point (¼, ¼, ¼). Each run begins with a rough one in PBEsol, which in a charged cell gives a BRMIX warning, as it starts from neutral atoms. Every run is a single point at a structure that r²SCAN relaxed in our DFT code, in a cell that a learned potential had quenched. r²SCAN and LAK are meta-GGAs, and HSE06 is a screened hybrid. A quadrupole coupling, as NMR sees it, is C_Q = eQV_zz/h, where V_zz is the largest principal value in size of the electric field gradient at the nucleus, with the atoms at rest and no spin. η is that tensor's asymmetry, from 0 to 1, and near 1 the sign of C_Q means little. Q is 2.85783 for ²H, −25.58 for ¹⁷O, 772 for ¹¹⁵In, 107 for ⁷¹Ga and 122 for ⁶⁷Zn, in mb (Pyykkö, Mol. Phys. 116, 1328, 2018), the last good to 8%. The cores are frozen, so their polarisation is left out. Semicore r²SCAN frees the s and p shells under the metals' d shells, with their _sv_GW potentials at 520 eV. In, Ga and Zn count as bonded to O within 2.65, 2.35 and 2.5 Å, and to H within 2.45, 2.2 and 2.25, and H to O within 1.3. Against PySCF's r²SCAN with all electrons in 11 small molecules, the gradients at In, Ga and Zn were on average 10 to 12% too small with the usual potentials, and 2 to 4% with semicore ones, which free the next s and p shells. With either they were about 4% too small at O, and 3% too large at H. In four cells of amorphous InGaZnO₄, semicore potentials raised In's by 10%, Ga's by 9% and Zn's by 4%. No value here is corrected for that. In five defects' cells with the usual potentials, a cutoff of 600 eV or four k-points moved an element's in r²SCAN by under 1% on average. No larger cell was tried, and no second code has repeated a film. Against seven measured couplings of Zn, Ga and O in crystalline oxides and hydroxides, r²SCAN's median miss was 20%, which misses our bar of 15%, LAK's 20% and HSE06's 18%. r²SCAN's were 20 to 26% too small at three Ga, 43% at the one Zn, and up to 17% too large at three O. With semicore potentials, which we tried afterwards, its median miss was 18%. We found none at In or H, or in a film."], "members": [{"member": "cell 1", "r²SCAN": 200.0, "LAK": 198.0, "HSE06": 212.0, "semicore r²SCAN": 219.0}, {"member": "cell 2", "r²SCAN": 195.0, "LAK": 193.0, "HSE06": 205.0, "semicore r²SCAN": 210.0}, {"member": "cell 3", "r²SCAN": 201.0, "LAK": 199.0, "HSE06": 212.0, "semicore r²SCAN": 219.0}, {"member": "cell 4", "r²SCAN": 209.0, "LAK": 207.0, "HSE06": 220.0, "semicore r²SCAN": 229.0}, {"member": "cell 5", "r²SCAN": 200.0, "LAK": 197.0, "HSE06": 211.0, "semicore r²SCAN": 220.0}, {"member": "cell 6", "r²SCAN": 207.0, "LAK": 205.0, "HSE06": 217.0, "semicore r²SCAN": 223.0}, {"member": "cell 7", "r²SCAN": 184.0, "LAK": 182.0, "HSE06": 194.0, "semicore r²SCAN": 200.0}, {"member": "cell 8", "r²SCAN": 183.0, "LAK": 181.0, "HSE06": 193.0, "semicore r²SCAN": 198.0}], "agreement": {"margin": 2.0, "all methods": {"on_each_member's_sign": {"agree": 8, "disagree": 0}, "on_each_pair's_order": {"agree": 23, "disagree": 0, "too_close_to_tell": 5}}, "LAK against r²SCAN": {"on_each_member's_sign": {"agree": 8, "disagree": 0}, "on_each_pair's_order": {"agree": 23, "disagree": 0, "too_close_to_tell": 5}, "mean_difference": -2.12, "mean_absolute_difference_as_percent_of_the_mean_size": 1.1, "mean_absolute_difference_in_changes_between_members_as_percent_of_their_mean_size": 2.2}, "HSE06 against r²SCAN": {"on_each_member's_sign": {"agree": 8, "disagree": 0}, "on_each_pair's_order": {"agree": 23, "disagree": 0, "too_close_to_tell": 5}, "mean_difference": 10.6, "mean_absolute_difference_as_percent_of_the_mean_size": 5.4, "mean_absolute_difference_in_changes_between_members_as_percent_of_their_mean_size": 7.3}, "semicore r²SCAN against r²SCAN": {"on_each_member's_sign": {"agree": 8, "disagree": 0}, "on_each_pair's_order": {"agree": 23, "disagree": 0, "too_close_to_tell": 5}, "mean_difference": 17.4, "mean_absolute_difference_as_percent_of_the_mean_size": 8.8, "mean_absolute_difference_in_changes_between_members_as_percent_of_their_mean_size": 22.5}}}, {"quantity": "the mean size of ⁷¹Ga's C_Q over a cell's atoms, in MHz", "methods_and_checks": ["Plane-wave PAW DFT in VASP 6.6.1, with the potentials In_d, Ga_d_GW, Zn, O and H, at 450 eV, in a periodic amorphous cell of about 72 metal atoms, made self-consistent at the one k-point (¼, ¼, ¼). Each run begins with a rough one in PBEsol, which in a charged cell gives a BRMIX warning, as it starts from neutral atoms. Every run is a single point at a structure that r²SCAN relaxed in our DFT code, in a cell that a learned potential had quenched. r²SCAN and LAK are meta-GGAs, and HSE06 is a screened hybrid. A quadrupole coupling, as NMR sees it, is C_Q = eQV_zz/h, where V_zz is the largest principal value in size of the electric field gradient at the nucleus, with the atoms at rest and no spin. η is that tensor's asymmetry, from 0 to 1, and near 1 the sign of C_Q means little. Q is 2.85783 for ²H, −25.58 for ¹⁷O, 772 for ¹¹⁵In, 107 for ⁷¹Ga and 122 for ⁶⁷Zn, in mb (Pyykkö, Mol. Phys. 116, 1328, 2018), the last good to 8%. The cores are frozen, so their polarisation is left out. Semicore r²SCAN frees the s and p shells under the metals' d shells, with their _sv_GW potentials at 520 eV. In, Ga and Zn count as bonded to O within 2.65, 2.35 and 2.5 Å, and to H within 2.45, 2.2 and 2.25, and H to O within 1.3. Against PySCF's r²SCAN with all electrons in 11 small molecules, the gradients at In, Ga and Zn were on average 10 to 12% too small with the usual potentials, and 2 to 4% with semicore ones, which free the next s and p shells. With either they were about 4% too small at O, and 3% too large at H. In four cells of amorphous InGaZnO₄, semicore potentials raised In's by 10%, Ga's by 9% and Zn's by 4%. No value here is corrected for that. In five defects' cells with the usual potentials, a cutoff of 600 eV or four k-points moved an element's in r²SCAN by under 1% on average. No larger cell was tried, and no second code has repeated a film. Against seven measured couplings of Zn, Ga and O in crystalline oxides and hydroxides, r²SCAN's median miss was 20%, which misses our bar of 15%, LAK's 20% and HSE06's 18%. r²SCAN's were 20 to 26% too small at three Ga, 43% at the one Zn, and up to 17% too large at three O. With semicore potentials, which we tried afterwards, its median miss was 18%. We found none at In or H, or in a film."], "members": [{"member": "cell 1", "r²SCAN": 16.5, "LAK": 16.6, "HSE06": 17.1, "semicore r²SCAN": 17.9}, {"member": "cell 2", "r²SCAN": 15.7, "LAK": 15.8, "HSE06": 16.3, "semicore r²SCAN": 17.1}, {"member": "cell 3", "r²SCAN": 15.3, "LAK": 15.4, "HSE06": 15.9, "semicore r²SCAN": 16.6}, {"member": "cell 4", "r²SCAN": 13.9, "LAK": 14.0, "HSE06": 14.4, "semicore r²SCAN": 15.2}, {"member": "cell 5", "r²SCAN": 15.9, "LAK": 16.0, "HSE06": 16.6, "semicore r²SCAN": 17.4}, {"member": "cell 6", "r²SCAN": 17.0, "LAK": 17.1, "HSE06": 17.6, "semicore r²SCAN": 18.4}, {"member": "cell 7", "r²SCAN": 17.1, "LAK": 17.2, "HSE06": 17.8, "semicore r²SCAN": 18.7}, {"member": "cell 8", "r²SCAN": 17.5, "LAK": 17.6, "HSE06": 18.2, "semicore r²SCAN": 19.1}], "agreement": {"margin": 0.2, "all methods": {"on_each_member's_sign": {"agree": 8, "disagree": 0}, "on_each_pair's_order": {"agree": 26, "disagree": 0, "too_close_to_tell": 2}}, "LAK against r²SCAN": {"on_each_member's_sign": {"agree": 8, "disagree": 0}, "on_each_pair's_order": {"agree": 26, "disagree": 0, "too_close_to_tell": 2}, "mean_difference": 0.1, "mean_absolute_difference_as_percent_of_the_mean_size": 0.6, "mean_absolute_difference_in_changes_between_members_as_percent_of_their_mean_size": 0.0}, "HSE06 against r²SCAN": {"on_each_member's_sign": {"agree": 8, "disagree": 0}, "on_each_pair's_order": {"agree": 26, "disagree": 0, "too_close_to_tell": 2}, "mean_difference": 0.625, "mean_absolute_difference_as_percent_of_the_mean_size": 3.9, "mean_absolute_difference_in_changes_between_members_as_percent_of_their_mean_size": 5.7}, "semicore r²SCAN against r²SCAN": {"on_each_member's_sign": {"agree": 8, "disagree": 0}, "on_each_pair's_order": {"agree": 26, "disagree": 0, "too_close_to_tell": 2}, "mean_difference": 1.44, "mean_absolute_difference_as_percent_of_the_mean_size": 8.9, "mean_absolute_difference_in_changes_between_members_as_percent_of_their_mean_size": 10.1}}}, {"quantity": "the mean size of ⁶⁷Zn's C_Q over a cell's atoms, in MHz", "methods_and_checks": ["Plane-wave PAW DFT in VASP 6.6.1, with the potentials In_d, Ga_d_GW, Zn, O and H, at 450 eV, in a periodic amorphous cell of about 72 metal atoms, made self-consistent at the one k-point (¼, ¼, ¼). Each run begins with a rough one in PBEsol, which in a charged cell gives a BRMIX warning, as it starts from neutral atoms. Every run is a single point at a structure that r²SCAN relaxed in our DFT code, in a cell that a learned potential had quenched. r²SCAN and LAK are meta-GGAs, and HSE06 is a screened hybrid. A quadrupole coupling, as NMR sees it, is C_Q = eQV_zz/h, where V_zz is the largest principal value in size of the electric field gradient at the nucleus, with the atoms at rest and no spin. η is that tensor's asymmetry, from 0 to 1, and near 1 the sign of C_Q means little. Q is 2.85783 for ²H, −25.58 for ¹⁷O, 772 for ¹¹⁵In, 107 for ⁷¹Ga and 122 for ⁶⁷Zn, in mb (Pyykkö, Mol. Phys. 116, 1328, 2018), the last good to 8%. The cores are frozen, so their polarisation is left out. Semicore r²SCAN frees the s and p shells under the metals' d shells, with their _sv_GW potentials at 520 eV. In, Ga and Zn count as bonded to O within 2.65, 2.35 and 2.5 Å, and to H within 2.45, 2.2 and 2.25, and H to O within 1.3. Against PySCF's r²SCAN with all electrons in 11 small molecules, the gradients at In, Ga and Zn were on average 10 to 12% too small with the usual potentials, and 2 to 4% with semicore ones, which free the next s and p shells. With either they were about 4% too small at O, and 3% too large at H. In four cells of amorphous InGaZnO₄, semicore potentials raised In's by 10%, Ga's by 9% and Zn's by 4%. No value here is corrected for that. In five defects' cells with the usual potentials, a cutoff of 600 eV or four k-points moved an element's in r²SCAN by under 1% on average. No larger cell was tried, and no second code has repeated a film. Against seven measured couplings of Zn, Ga and O in crystalline oxides and hydroxides, r²SCAN's median miss was 20%, which misses our bar of 15%, LAK's 20% and HSE06's 18%. r²SCAN's were 20 to 26% too small at three Ga, 43% at the one Zn, and up to 17% too large at three O. With semicore potentials, which we tried afterwards, its median miss was 18%. We found none at In or H, or in a film."], "members": [{"member": "cell 1", "r²SCAN": 20.6, "LAK": 21.0, "HSE06": 21.1, "semicore r²SCAN": 21.5}, {"member": "cell 2", "r²SCAN": 24.2, "LAK": 24.7, "HSE06": 24.8, "semicore r²SCAN": 25.1}, {"member": "cell 3", "r²SCAN": 22.7, "LAK": 23.1, "HSE06": 23.3, "semicore r²SCAN": 23.3}, {"member": "cell 4", "r²SCAN": 20.6, "LAK": 21.0, "HSE06": 21.2, "semicore r²SCAN": 21.3}, {"member": "cell 5", "r²SCAN": 20.0, "LAK": 20.3, "HSE06": 20.7, "semicore r²SCAN": 20.6}, {"member": "cell 6", "r²SCAN": 24.5, "LAK": 24.9, "HSE06": 25.2, "semicore r²SCAN": 25.5}, {"member": "cell 7", "r²SCAN": 26.0, "LAK": 26.3, "HSE06": 26.8, "semicore r²SCAN": 26.7}, {"member": "cell 8", "r²SCAN": 22.1, "LAK": 22.5, "HSE06": 22.8, "semicore r²SCAN": 22.8}], "agreement": {"margin": 0.2, "all methods": {"on_each_member's_sign": {"agree": 8, "disagree": 0}, "on_each_pair's_order": {"agree": 26, "disagree": 0, "too_close_to_tell": 2}}, "LAK against r²SCAN": {"on_each_member's_sign": {"agree": 8, "disagree": 0}, "on_each_pair's_order": {"agree": 26, "disagree": 0, "too_close_to_tell": 2}, "mean_difference": 0.387, "mean_absolute_difference_as_percent_of_the_mean_size": 1.7, "mean_absolute_difference_in_changes_between_members_as_percent_of_their_mean_size": 2.6}, "HSE06 against r²SCAN": {"on_each_member's_sign": {"agree": 8, "disagree": 0}, "on_each_pair's_order": {"agree": 27, "disagree": 0, "too_close_to_tell": 1}, "mean_difference": 0.65, "mean_absolute_difference_as_percent_of_the_mean_size": 2.9, "mean_absolute_difference_in_changes_between_members_as_percent_of_their_mean_size": 4.1}, "semicore r²SCAN against r²SCAN": {"on_each_member's_sign": {"agree": 8, "disagree": 0}, "on_each_pair's_order": {"agree": 27, "disagree": 0, "too_close_to_tell": 1}, "mean_difference": 0.763, "mean_absolute_difference_as_percent_of_the_mean_size": 3.4, "mean_absolute_difference_in_changes_between_members_as_percent_of_their_mean_size": 6.7}}}, {"quantity": "the mean size of ¹⁷O's C_Q over a cell's atoms, in MHz", "methods_and_checks": ["Plane-wave PAW DFT in VASP 6.6.1, with the potentials In_d, Ga_d_GW, Zn, O and H, at 450 eV, in a periodic amorphous cell of about 72 metal atoms, made self-consistent at the one k-point (¼, ¼, ¼). Each run begins with a rough one in PBEsol, which in a charged cell gives a BRMIX warning, as it starts from neutral atoms. Every run is a single point at a structure that r²SCAN relaxed in our DFT code, in a cell that a learned potential had quenched. r²SCAN and LAK are meta-GGAs, and HSE06 is a screened hybrid. A quadrupole coupling, as NMR sees it, is C_Q = eQV_zz/h, where V_zz is the largest principal value in size of the electric field gradient at the nucleus, with the atoms at rest and no spin. η is that tensor's asymmetry, from 0 to 1, and near 1 the sign of C_Q means little. Q is 2.85783 for ²H, −25.58 for ¹⁷O, 772 for ¹¹⁵In, 107 for ⁷¹Ga and 122 for ⁶⁷Zn, in mb (Pyykkö, Mol. Phys. 116, 1328, 2018), the last good to 8%. The cores are frozen, so their polarisation is left out. Semicore r²SCAN frees the s and p shells under the metals' d shells, with their _sv_GW potentials at 520 eV. In, Ga and Zn count as bonded to O within 2.65, 2.35 and 2.5 Å, and to H within 2.45, 2.2 and 2.25, and H to O within 1.3. Against PySCF's r²SCAN with all electrons in 11 small molecules, the gradients at In, Ga and Zn were on average 10 to 12% too small with the usual potentials, and 2 to 4% with semicore ones, which free the next s and p shells. With either they were about 4% too small at O, and 3% too large at H. In four cells of amorphous InGaZnO₄, semicore potentials raised In's by 10%, Ga's by 9% and Zn's by 4%. No value here is corrected for that. In five defects' cells with the usual potentials, a cutoff of 600 eV or four k-points moved an element's in r²SCAN by under 1% on average. No larger cell was tried, and no second code has repeated a film. Against seven measured couplings of Zn, Ga and O in crystalline oxides and hydroxides, r²SCAN's median miss was 20%, which misses our bar of 15%, LAK's 20% and HSE06's 18%. r²SCAN's were 20 to 26% too small at three Ga, 43% at the one Zn, and up to 17% too large at three O. With semicore potentials, which we tried afterwards, its median miss was 18%. We found none at In or H, or in a film."], "members": [{"member": "cell 1", "r²SCAN": 3.57, "LAK": 3.32, "HSE06": 3.74, "semicore r²SCAN": 3.56}, {"member": "cell 2", "r²SCAN": 3.32, "LAK": 3.11, "HSE06": 3.48, "semicore r²SCAN": 3.32}, {"member": "cell 3", "r²SCAN": 3.57, "LAK": 3.34, "HSE06": 3.73, "semicore r²SCAN": 3.56}, {"member": "cell 4", "r²SCAN": 3.39, "LAK": 3.17, "HSE06": 3.55, "semicore r²SCAN": 3.39}, {"member": "cell 5", "r²SCAN": 3.79, "LAK": 3.53, "HSE06": 3.96, "semicore r²SCAN": 3.79}, {"member": "cell 6", "r²SCAN": 3.43, "LAK": 3.21, "HSE06": 3.59, "semicore r²SCAN": 3.43}, {"member": "cell 7", "r²SCAN": 3.77, "LAK": 3.52, "HSE06": 3.95, "semicore r²SCAN": 3.77}, {"member": "cell 8", "r²SCAN": 3.18, "LAK": 2.99, "HSE06": 3.32, "semicore r²SCAN": 3.18}], "agreement": {"margin": 0.02, "all methods": {"on_each_member's_sign": {"agree": 8, "disagree": 0}, "on_each_pair's_order": {"agree": 26, "disagree": 0, "too_close_to_tell": 2}}, "LAK against r²SCAN": {"on_each_member's_sign": {"agree": 8, "disagree": 0}, "on_each_pair's_order": {"agree": 26, "disagree": 0, "too_close_to_tell": 2}, "mean_difference": -0.229, "mean_absolute_difference_as_percent_of_the_mean_size": 6.5, "mean_absolute_difference_in_changes_between_members_as_percent_of_their_mean_size": 11.0}, "HSE06 against r²SCAN": {"on_each_member's_sign": {"agree": 8, "disagree": 0}, "on_each_pair's_order": {"agree": 26, "disagree": 0, "too_close_to_tell": 2}, "mean_difference": 0.162, "mean_absolute_difference_as_percent_of_the_mean_size": 4.6, "mean_absolute_difference_in_changes_between_members_as_percent_of_their_mean_size": 5.0}, "semicore r²SCAN against r²SCAN": {"on_each_member's_sign": {"agree": 8, "disagree": 0}, "on_each_pair's_order": {"agree": 26, "disagree": 0, "too_close_to_tell": 2}, "mean_difference": -0.0025, "mean_absolute_difference_as_percent_of_the_mean_size": 0.1, "mean_absolute_difference_in_changes_between_members_as_percent_of_their_mean_size": 1.7}}}]}